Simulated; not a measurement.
{"formula": "Mg2SiSe4", "space_group": "Pnma", "property": "self-trapping of a carrier as a small polaron", "of": {"carrier": "electron"}, "method": {"name": "r²SCAN supercell at one k-point, searched from several distortions in PBEsol, with the carrier's self-interaction avoided by taking its energy from an orbital of the distorted, neutral cell and its forces from a run with a twentieth of it, and corrected for the cell's size", "program": "VASP 6.6.1, with our DFT code for the permittivities, and pydefect 0.10.1 for the correction", "known_error": "In 34 cases in oxides and halides, of which only three were free holes, it agreed with measurement on whether a carrier traps itself."}, "notes": ["A starting distortion around a single atom was calculated for Si, and for no other element.", "The remaining notes are on the crystal's structure and ground state.", "The gap in r²SCAN is typically 20 to 30% too narrow, by our tests."], "structure": {"cell": {"a": 13.405, "b": 7.831, "c": 6.254}, "sites": [["Mg", "4a", 0, 0, 0], ["Mg", "4c", 0.2318, 0.25, 0.4939], ["Si", "4c", 0.4111, 0.25, 0.9045], ["Se", "4c", 0.0677, 0.25, 0.7431], ["Se", "4c", 0.4076, 0.25, 0.2646], ["Se", "8d", 0.1673, 0.5212, 0.2491]], "relaxed_in": "r²SCAN", "starting_structure": "a calculated one from the Materials Project"}, "values": {"trapping_energy_eV": 0.0}, "ground_state": {"method": "r²SCAN", "program": "our DFT code", "energy_above_hull_meV_per_atom": 0, "magnetic_order": "none"}, "notes_on_the_results": {"notes": ["The supercell has 56 atoms, and its images lie 10.0 Å apart. In that cell, at one mean-value k-point, away from Γ, VASP relaxed one starting distortion with PBEsol, and then with r²SCAN the lowest that stayed localised. In r²SCAN, at that k-point, the undistorted cell's lowest empty orbital is 63% on Se and 34% on Si, counting only what lies within spheres about the atoms, which would miss much of it if it is s-like. The electron's level is the energy of the lowest empty orbital of the distorted, neutral cell.", "A localised electron is only metastable, and costs 0.15 eV more than a free one at the conduction-band bottom. So the trapping energy is given as 0. Its level lies 0.59 eV below that edge, and the distortion costs 0.74 eV.", "28% of its orbital is on one Si, with 57% in all on four Se nearby. The Si's 4 bonds to Se, of 2.26 to 2.30 Å, lengthen by between 0.12 and 0.18 Å.", "These energies already include pydefect's correction for the cell's small size, mostly for the ions' polarisation beyond it. It lowers the electron's energy by 0.15 eV and deepens its level by 0.28 eV, but those parts depend on the supercell, and only the totals belong to the crystal. The correction uses a high-frequency permittivity of 5.3 to 5.9 by axis, and a static permittivity of 9.4 to 10.7 by axis."]}, "run_times": {"this_property": ["Our DFT code, r²SCAN single point (28 atoms, 18 k-points): 23 s on 4 vCPUs (AMD EPYC).", "Our DFT code, r²SCAN DFPT Γ-point phonons, permittivity and Born charges with their ground state (28 atoms, 24 k-points, further k-points of its own for the field's response): 3.7 min on 16 vCPUs (AMD EPYC).", "pydefect, finite-size charge corrections, 2 runs: 3 to 4 s each on 4 vCPUs (AMD EPYC)."]}}